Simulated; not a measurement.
{"formula": "Mn", "space_group": "I-43m", "property": "surface energy and work function", "of": {"face": "(1 0 0)", "termination": "2 Mn, with 2 Mn at 0.38 Å and 4 Mn at 0.64 Å beneath it as cut"}, "method": {"name": "r²SCAN on a slab", "program": "dft", "known_error": "In our r²SCAN tests on four faces of Fe and Ni, work functions were 0.25 to 1.0 eV too low, and Fe's mean surface energy matched measurement; other magnets' are untested."}, "notes": ["Those differ slightly, which adds to the error of any difference between the runs, and can by itself fail a check.", "The slab was started in the crystal's magnetic order, and no other was tried at the face.", "The surface stress is rough: in our test on one face of a metal, it went from 0.8 to 1.9 N/m with the mesh and the thickness.", "The moments are sizes, for each element's outermost atoms, however deep those lie. Each is within a sphere whose radius is about 0.4 of its atom's shortest bond, so a change in that bond at the face changes the value by that alone.", "The cut breaks 63.4 Mn–Mn (2.56 to 3.20 Å) bonds per nm², for the two new faces together.", "The slab is bare and stoichiometric. A learned potential (PET-OMat) chose its cut and starting positions, from which r²SCAN relaxed it. A reconstruction may have been missed, and no other thickness was tried.", "The remaining notes are on the crystal's structure and ground state.", "A real form can lie above another if it is made at high pressure or temperature. DFT can also misrank two forms, as r²SCAN puts rutile above anatase, and hcp Co above bcc.", "r²SCAN can give a metal moments that are too large, or that the real one lacks, and can choose the wrong order.", "r²SCAN's large moments on Mn made several metals' volumes over 5% too large in our tests."], "caution": "The crystal's structure or ground state is in some doubt; see the notes after the results.", "values": {"surface_energy_J_per_m2": 1.63, "work_function_eV": 4.25, "tensile_surface_stress_averaged_over_directions_N_per_m": 0.3, "outer_atoms_move_out_from_slab_middle_A": {"Mn": 0.19}, "moment_within_spheres_of_topmost_atoms_μB": {"Mn": 4.1}, "their_moment_within_spheres_in_the_crystal_μB": {"Mn": 3.41}}, "measured": ["The measured work function is 4.1 ± 0.2 eV, at room temperature, from the photoelectric threshold, on a polycrystalline film (Eastman, Physical Review B, 1970).", "A measured value depends on the face, and on how clean and flat the surface was.", "Measured on Mn (I-43m): work function 3.95 eV (approximate, photoelectric threshold).", "Measured on Mn (I-43m): work function 3.83 eV (recommended value).", "Measured on Mn (I-43m): work function 4.1 eV (photoelectric)."], "structure": {"cell": {"a": 9.396}, "sites": [["Mn", "2a", 0, 0, 0], ["Mn", "8c", 0.1697, 0.1697, 0.1697], ["Mn", "24g", 0.0966, 0.0966, 0.7104], ["Mn", "24g", 0.1417, 0.1417, 0.4574]], "relaxed_in": "r²SCAN", "starting_structure": "a measured one from the Crystallography Open Database", "slab": {"atoms": 87, "thickness_A": 14.1, "surface_cell": {"a": 9.4, "b": 9.4, "gamma": 90.0}}}, "ground_state": {"method": "r²SCAN", "program": "dft", "energy_above_hull_meV_per_atom": 119, "magnetic_order": "ferrimagnetic"}, "notes_on_the_results": {"notes": ["The remaining notes are on the crystal's structure and ground state.", "Its volume ends 17% larger than in the measured structure from which it began, which is beyond the usual error.", "Another structure of this formula, in space group Im-3m, lies 119 meV per atom below the crystal."]}, "run_times": {"this_property": ["The learned potential PET-OMat, first guess at the structure, which DFT may not use (29 atoms): 7 s on 4 vCPUs (Intel Xeon).", "The learned potential PET-OMat, screening and relaxations of candidate slabs, 3 runs (at most 96 atoms): from 1.7 min (1 face) to 2.8 min (3 faces) on 16 vCPUs (AMD EPYC), summing to 6.3 min.", "r²SCAN relaxation in a fixed cell (58 atoms, 25 k-points, spin-polarised, cell with vacuum, 6 steps): 7.4 min on 16 vCPUs (AMD EPYC).", "r²SCAN relaxation in a fixed cell, 2 runs (87 atoms, 15 k-points, spin-polarised, cell with vacuum): 28 s (8 steps) and 34 s (10 steps) on one H100 GPU.", "r²SCAN relaxation in a fixed cell (87 atoms, 15 k-points, spin-polarised, cell with vacuum, 14 steps): 18 min on 32 vCPUs (AMD EPYC).", "r²SCAN single point, 4 runs (spin-polarised): from 4.5 min (29 atoms, 490 k-points) to 7.0 min (87 atoms, 36 k-points, cell with vacuum) on 16 vCPUs (AMD EPYC), summing to 22 min.", "r²SCAN single point, 4 runs (spin-polarised): from 6.8 min to 16 min (both of those: 87 atoms, 35 k-points, cell with vacuum) on 32 vCPUs, summing to 37 min.", "r²SCAN relaxation in a fixed cell (87 atoms, 16 k-points, spin-polarised, cell with vacuum, 6 steps): 6.7 h on 16 vCPUs (AMD EPYC).", "Together these used 146 vCPU-hours and 61 s of an H100.", "These runs were for 5 cuts of its faces together."]}}